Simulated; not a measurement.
{"formula": "Sc3Co2Ni", "space_group": "P4/mmm", "property": "electric field gradients and quadrupole couplings", "method": {"name": "r²SCAN", "program": "our DFT code", "known_error": "In our tests on 74 crystals, none a known magnet or with a U, 83 quadrupole couplings lay typically 10% from the measured ones, but small ones can be far off, and in four salts with nearly degenerate d orbitals Fe's Mössbauer splittings were mostly 1.6 to 3 times too large."}, "notes": ["The gradients are for atoms at rest. Vzz is the tensor's principal value of largest size. A coupling is the size of eQVzz/h, for the isotope's tabulated quadrupole moment Q (Stone, IAEA, INDC(NDS)-0833, 2021). A site's number counts its element's sites in the structure's order.", "The gradient at Ni is less sure than the known error says. In our repeats of gradients over 0.3 × 10²¹ V/m² that passed our other checks, our DFT code's and VASP's sizes differed by over a quarter at 17 of 48 sites of Ni and 12 of 44 of Ir, against 4% of all others.", "The gradients are those of the magnetic state, whose order, uneven filling of the orbitals or slight distortion can give a site a gradient or an asymmetry that the structure's symmetry forbids. Where it makes a site's atoms differ, the largest is given. An NQR line leaves out the hyperfine field of that order, which would split it.", "The remaining notes are on the crystal's structure and ground state.", "r²SCAN can give a metal moments that are too large, or that the real one lacks, and can choose the wrong order."], "caution": "Some of these results are doubtful; see the notes after them.", "values": {"sites": {"Sc1": {"Vzz_1e21_V_per_m2": -0.08, "asymmetry": 0.0, "Vzz_axis": "along c", "isotope": "45Sc", "quadrupole_coupling_size_MHz": 0.436, "highest_NQR_line_MHz": 0.094}, "Sc2": {"Vzz_1e21_V_per_m2": 0.59, "asymmetry": 0.0, "Vzz_axis": "along c", "isotope": "45Sc", "quadrupole_coupling_size_MHz": 3.15, "highest_NQR_line_MHz": 0.674}, "Co": {"Vzz_1e21_V_per_m2": 0.52, "asymmetry": 0.0, "isotope": "59Co", "quadrupole_coupling_size_MHz": 5.31, "highest_NQR_line_MHz": 1.14}, "Ni": {"Vzz_1e21_V_per_m2": -0.77, "asymmetry": 0.0, "isotope": "61Ni", "quadrupole_coupling_size_MHz": 3.01, "highest_NQR_line_MHz": 1.51}}}, "structure": {"cell": {"a": 3.153, "c": 9.383}, "sites": [["Sc", "1a", 0, 0, 0], ["Sc", "2g", 0, 0, 0.3309], ["Co", "2h", 0.5, 0.5, 0.1698], ["Ni", "1d", 0.5, 0.5, 0.5]], "relaxed_in": "r²SCAN", "starting_structure": "a calculated one from the Alexandria database"}, "ground_state": {"method": "r²SCAN", "program": "our DFT code", "energy_above_hull_meV_per_atom": 0, "magnetic_order": "ferromagnetic"}, "notes_on_the_results": {"notes": ["At Co and Ni, a coarser mesh of k-points may change the gradient by up to a quarter, or by 0.04 × 10²¹ V/m² where it is small."]}, "run_times": {"this_property": ["Our DFT code, r²SCAN single point with electric field gradients, 2 runs (6 atoms, spin-polarised): 38 s (1,960 k-points) and 59 s (4,056 k-points) on 16 vCPUs (AMD EPYC)."]}}